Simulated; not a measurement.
{"formula": "EuMn2O5", "space_group": "Pbam", "property": "band gap", "method": {"name": "HSE06, without phonons or spin–orbit coupling", "program": "dft", "known_error": "In our tests on 44 magnetic insulators of 3d metals, HSE06 missed the measured gap, mostly an edge of absorption, by 0.7 eV on average, and was usually too wide."}, "notes": ["HSE06 can hold up moments and open a false gap in a compound that is really a metal, as many with one d electron or a mixed valence are.", "HSE06 with spin–orbit coupling isn't set up here for magnets.", "Spin–orbit coupling, which is left out, splits a partly filled f shell, and may change this gap markedly.", "The remaining notes are on the crystal's structure and ground state.", "r²SCAN can make the volume of a compound of divalent Eu 5% too small. It also binds trivalent Eu too weakly, by about 0.6 eV for each Eu atom beyond its usual error, in our test against measurement.", "r²SCAN+U can choose the wrong magnetic order, or give one to a crystal that really has none."], "caution": "The crystal's structure or ground state is in some doubt; see the notes after the results.", "values": {"band_gap_eV": 2.19, "gap_type": "direct", "valence_top_at": "Γ", "conduction_bottom_at": "Γ", "least_direct_gap_eV": 2.19, "band_gap_with_spin_orbit_eV": null, "sizes_of_the_largest_moments_within_atomic_spheres_μB": {"Eu": 5.91, "Mn": 3.27}}, "structure": {"cell": {"a": 7.41, "b": 8.551, "c": 5.735}, "sites": [["Eu", "4g", 0.141, 0.3301, 0], ["Mn", "4e", 0, 0, 0.2559], ["Mn", "4h", 0.0906, 0.65, 0.5], ["O", "4f", 0, 0.5, 0.2774], ["O", "4g", 0.1582, 0.0541, 0], ["O", "4h", 0.1512, 0.0671, 0.5], ["O", "8i", 0.1036, 0.7946, 0.2485]], "relaxed_in": "r²SCAN+U (U = 1.7 eV on Mn)", "starting_structure": "a measured one from the Crystallography Open Database"}, "ground_state": {"method": "r²SCAN+U", "program": "dft", "energy_above_hull_meV_per_atom": 0, "band_gap_eV": 0.0, "magnetic_order": "ferromagnetic", "kind_of_order_is_decided_in_this_method": false}, "notes_on_the_results": {"notes": ["Both edges belong to the majority spin.", "The structure was relaxed as a metal's, since r²SCAN+U leaves it no gap.", "The remaining notes are on the crystal's structure and ground state.", "Its Eu has a moment of about 6 μB, which marks it as trivalent, or nearly so. The real trivalent ion has no moment in its ground state, since its orbital moment, which is left out here, cancels its spin. r²SCAN+U also puts its one empty majority-spin 4f level at or just above the Fermi level, which closes any real gap or makes it far too narrow.", "The magnetic order is undecided, since the lowest states are too close to rank with confidence.", "The gap depends on the order: in r²SCAN+U and on the same k-points, another state, with opposed spins and no net moment, has a gap of 0.27 eV.", "The ground state's Fermi level lies about 0.2 eV below a gap of about 1.2 eV, with 4 holes between them for every 32 atoms. r²SCAN puts europium's filled 4f states too high, which often closes a gap, and then makes its magnetic order unreliable. In that functional the crystal's electrons nearly fill whole bands, so the real one may well be a semiconductor."]}, "run_times": {"this_property": ["HSE06 single point with band energies, 2 runs (32 atoms, 54 k-points, spin-polarised): 95 s (bands at 4 k-points) and 99 s (bands at 7 k-points) on 32 vCPUs (AMD EPYC)."]}}